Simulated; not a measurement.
{"formula": "LaNi3As2", "space_group": "C2/m", "property": "orbital make-up of the electronic states", "method": {"name": "r²SCAN, with Löwdin's projections of the states", "program": "our DFT code", "known_error": "In our tests on 61 crystals, our DFT code and VASP agreed within 0.05 eV on a centre and 1 point on a share nine times in ten, but another choice of orbitals often changes a share by 10 to 60% of itself, and typically moves a centre by 0.1 eV, or by 0.3 for an early metal's d and 0.7 for a metal's p."}, "notes": ["Our DFT code projects the states on free atoms' orbitals, made orthogonal by Löwdin's method, and our own script averages over energy, so counts and shares are approximate.", "A shell's centre is the mean energy of the middle 80% of its filled states, over all its element's atoms, and its marks are the means around their 10% and 90% points. Its count includes its share of the bonds, so a formally empty shell has one too.", "Energies are from the Fermi level, and states are counted down to −12 eV, or −17 for La 5d, As 4s and As 4p. A shell may have gaps between its marks, so its centre is a mean and needn't be a level. Weight in a distant band can pull a mark far out, and the centre too.", "Densities of states are of both spins, and are converged to about 5%, except beside narrow peaks and in dips. Those at the Fermi level are averaged over about 0.1 eV, so beside a steep edge they take in its tail.", "The rest of the states lies in shells that aren't named, such as most elements' outer s, or in no orbital, as between the atoms. Most metals' empty p shells aren't projected on, so their neighbours' counts and shares take in part of that weight.", "The d shell of La is wide enough to take in part of the neighbours' states, so its weight in the filled states and at the Fermi level can be too high.", "The f shell of La is empty in the free atom, so its count is mixed in from other states, and its weight in the filled states and at the Fermi level depends much on the projection."], "structure": {"cell": {"a": 15.1, "b": 3.938, "c": 7.186, "beta": 114.63}, "sites": [["La", "4i", 0.1493, 0, 0.0687], ["Ni", "4i", 0.0399, 0, 0.385], ["Ni", "4i", 0.3118, 0, 0.5509], ["Ni", "4i", 0.4076, 0, 0.3441], ["As", "4i", 0.1892, 0, 0.6716], ["As", "4i", 0.4758, 0, 0.7876]], "relaxed_in": "r²SCAN", "starting_structure": "a calculated one from the Alexandria database"}, "values": {"filled_shells": {"La 5d": {"electrons_per_atom": 2.3, "centre_eV": -2.85, "lower_mark_eV": null, "upper_mark_eV": -0.4}, "La 4f": {"electrons_per_atom": 0.2, "centre_eV": -1.93, "lower_mark_eV": -5.1, "upper_mark_eV": -0.2}, "Ni 3d": {"electrons_per_atom": 8.9, "centre_eV": -1.92, "lower_mark_eV": -3.8, "upper_mark_eV": -0.6}, "As 4s": {"electrons_per_atom": 1.5, "centre_eV": -12.05, "lower_mark_eV": -12.8, "upper_mark_eV": -8.2}, "As 4p": {"electrons_per_atom": 3.7, "centre_eV": -4.37, "lower_mark_eV": -6.3, "upper_mark_eV": -1.5}}, "states_at_the_fermi_level_per_eV_per_atom": 0.8, "mean_states_per_eV_per_atom_in_ranges_from_the_fermi_level": {"−1.5 to 0 eV": 1.25, "−0.3 to 0 eV": 0.85, "0 to 0.3 eV": 0.64, "0 to 1.5 eV": 0.43}, "shares_at_the_fermi_level_percent": {"Ni 3d": 62, "As 4p": 16, "La 5d": 13, "La 4f": 2, "As 4s": 1, "the rest": 5}, "states_at_the_fermi_level_per_eV_per_atom_of_its_element": {"La 5d": 0.64, "La 4f": 0.1, "Ni 3d": 0.99, "As 4s": 0.029, "As 4p": 0.39}}, "ground_state": {"method": "r²SCAN", "program": "our DFT code", "energy_above_hull_meV_per_atom": 65, "magnetic_order": "none"}, "notes_on_the_results": {"notes": ["Part of La 5d lies far down, among the s bands, which pull its lower mark down to −9.0 eV, so that isn't given as a value.", "Within 1.5 eV of the Fermi level the density of states, per eV and atom and averaged over about 0.1 eV, is highest (2.13) at the lower end of that range. Within 1.5 eV of the Fermi level it is lowest (0.34) at +0.50 eV."]}, "run_times": {"this_property": ["Our DFT code, r²SCAN single point with density of states (12 atoms, 486 k-points, 2,890-point k-mesh for the density of states): 1.8 min on 16 vCPUs (AMD EPYC)."]}}